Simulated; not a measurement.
{"film": "amorphous In–Ga oxide (In:Ga = 3:1)", "defect": "a doubly ionised oxygen vacancy", "series": "Oxygen vacancies in whole cells of amorphous In–Ga–Zn oxides, from film to film", "method": "Plane-wave PAW DFT in our DFT code, at the one k-point (¼, ¼, ¼) and at the film's own fixed lattice. r²SCAN found the structures, with the middle of a smooth cutoff at 330 eV in the searches and then at 540 eV. HSE06, DD-PBE0 and HISS are single points at those structures, at 510 eV. DD-PBE0 has 1/ε∞ = 0.255 of exact exchange, by the film's calculated ε∞, and HISS is a double range-separated hybrid. An even number of electrons was relaxed without spin, and then tested for a lower magnetic state in r²SCAN, but not in the hybrids. \"HSE06, relaxed\" has each structure converged again in HSE06. The search alone was at the k-point (½, ½, ½). A site is named by the metals about its O in the perfect film. A vacancy's site is the O's place that is left over when all O are matched to those by the least movement. The vacancy was relaxed at every O, and again with each near O halfway into it. Further starts came from a learned potential, which relaxed nine hard shakes at every O, and annealed the 16 lowest sites for 16 ps at up to 900 K. The neutral vacancy was relaxed at every O and about the lowest ionised forms, with metals drawn together, but had no anneal of its own, which may raise the level. A neutral form counts only if it keeps its electrons, though one that gives them to the conduction band may lie lower. A minimum or a hop wasn't kept if its atoms that move over 0.5 Å (16 or more, for a neutral form) form a chain across the cell, and so join their own images. A glass can relax for good when it's disturbed. So at low or limiting minima the defect was undone and the film relaxed, and any gain of over 0.05 eV was added back there, and at each minimum that is nearer to that film than to the first. That test can miss a gain, so a low site may still owe some of its depth to one. It can also find a gain that a form hadn't taken, which puts that form too high. A vacancy's O was put back in its own place and in other holes, 24 of them for the lowest sites. A minimum's chain across the cell was counted from the first film. But once the search had ended, up to two refused minima of charge +2 were tested further, if they lay over 0.05 eV under the lowest and had no chain as counted from a film that had relaxed for good. Each was kept if it stayed that low after more tests for a gain, and also after allowing for its change against plain vacancies in a cell four times as large. A gain that those tests found was also added back at any kept minimum that is nearer to its film than to every earlier one. The table's energies are r²SCAN single points at 540 eV on the search's structures. An O's lowest minimum may also be one that the search for hops came upon, and the low sites were searched hardest. The cell's lowest were relaxed again at 540 eV. A linear fit of ours, of the hybrids' energies to interatomic distances, then picked any further minima of charge +2 that a hybrid might put under the lowest, and up to three of those were converged too. One was passed over if it lay in another relaxed film, or if its own or a neighbour's undoing showed a gain in r²SCAN, or by that fit one of over half its depth in a hybrid. No value is the fit's. A formation energy has the Fermi level at the same method's conduction edge, with the atoms at rest, counts O from ½O₂ and H from ½H₂, and has Kumagai and Oba's correction for a charge's images, as the mean over the cell's converged structures at that charge. The level is the Fermi level at which the lowest forms that were found at the two charges tie, wherever they lie in the cell. It's counted from that edge, so one in the gap is negative. Lengths, charges and harmonic wavenumbers are r²SCAN's. In, Ga and Zn count as bonded to O within 2.65, 2.35 and 2.5 Å, and to H within 2.45, 2.2 and 2.25. A bond to O is broken or made if it passes that by 0.15 Å on both sides.", "film's_making": "The film is modelled by 8 cubic, periodic and stoichiometric cells of 180 atoms, with no surface and no hydrogen of their own. A learned potential cooled each from a melt, at 10 K/ps from 1,900 to 700 K, at no pressure. r²SCAN relaxed the cells to zero pressure, though a cube keeps a shear stress of about 1 GPa, and aged them: it put a vacancy (neutral, and +2) or a proton at each O, or a hydride beside each metal atom, relaxed, undid that and relaxed again, and kept any form that was over 0.04 eV lower with no O–O or metal–metal bond. A wider search can still find lower ones. A sputtered or ALD film isn't made so, and its structure may differ.", "known_errors": "In six cells of different compositions, r²SCAN's search for the ionised vacancy went on with more starts at every O, about 65% more hops and a longer anneal at 1,000 K, which lowered the lowest site in two, by 0.05 and 0.15 eV (2 and 10% of the long-range barrier). None of those cells was of lowered density. A minimum that is nearer to several relaxed films than to the first takes the greatest of their gains, which may be too much. At the search's own sites every method takes r²SCAN's gain, which the lowest has in about a third of the cells. Some of a site's depth in a hybrid may be a gain of the film's that r²SCAN lacks. The remaining tests were of defects at single sites in such films. Forms in five compositions were relaxed again in cells eight times as large, in r²SCAN at the lower cutoff and with no new search. Some bare vacancies then gave their electrons to the band, and fell by 0.4 to 1.5 eV (30% of r²SCAN's gap or more), so the small cell can hold forms that a film wouldn't. They were all three neutral ones whose filled level lay within 0.3 eV of the conduction edge, three of 13 from there to 0.7, and seven of nine at +1 within 0.6, but none of 13 deeper forms. With electrons kept at the defect, 39 levels moved by 0.05 eV (root mean square; 4% of that gap), and 81 formation energies by 0.06, but 20 others, in which more than five atoms move over 0.5 Å, by 0.18 (15%). At the same structures, 16 r²SCAN levels differed in VASP by 0.04 eV, and 40 formation energies by 0.07 (root mean squares; 3 and 5% of the gap). From each method's conduction edge, 29 levels lay on average 0.57 eV higher in r²SCAN than in the RPA with G₀W₀'s edge, and 0.40 higher in HSE06 (19 and 14% of G₀W₀'s gap). DD-PBE0's and HISS's differed from the RPA's by 2 and 5% of it (root mean squares), though their gaps are 17% wider.", "lab_check": "We found no measured thermodynamic level or formation energy of this defect in an amorphous film, so those and their trends with composition are unchecked. In crystalline ZnO, each method makes the vacancy deep, with no stable +1 charge, as is observed. Its filled level's depth there was 32% (1.0 eV) less than its absorption peak's energy in HSE06, which misses our bar of 0.8 eV, and 9 to 11% less in DD-PBE0 and HISS. With no bar set, 53 neutral vacancies' filled levels in amorphous InGaZnO₄ were compared with the mean optical depths of states in two sorts of transistor, which were put down to vacancies only by comparison with DFT. On average HSE06's were 17 and 31% too shallow, DD-PBE0's 36 and 13% too deep, and HISS's within 15%. HSE06's gap of amorphous InGaZnO₄ is 21% under measured ones, and DD-PBE0's and HISS's are 8 to 9% over.", "cell": {"name": "cell 4", "atoms": "In54 Ga18 O108", "side_Å": 13.26, "film's_density_g/cm³": 6.51, "defects_per_cm³": "4e+20"}, "table_in_r²SCAN": {"columns": "the O that was taken out and its metals; after a plain relaxation, the O whose place is vacant, the furthest move of an atom in Å and the energy; and the energy of the lowest minimum that was found with the first O's place vacant. Energies are in eV, over the table's lowest.", "rows": ["72 In2Ga2 119 1.5 2.54 2.99", "73 In4 112 2.6 1.60 2.24", "74 In3 172 2.0 1.38 none", "75 In4 75 0.8 2.98 2.98", "76 In4 76 0.6 1.99 1.99", "77 In3Ga 77 1.3 1.65 1.59", "78 In3 164 1.6 1.36 none", "79 In2Ga 79 0.5 1.88 1.88", "80 In2Ga 80 0.9 2.46 2.12", "81 In4 166 2.3 1.12 1.88", "82 In3Ga 82 0.9 1.39 1.39", "83 In2Ga 83 1.1 1.34 1.34", "84 In3 84 1.6 1.51 1.51", "85 InGa2 85 0.8 1.42 1.40", "86 In2Ga2 86 0.8 0.64 0.56", "88 In3 88 1.6 1.97 1.97", "89 In4Ga 89 1.3 0.91 0.76", "90 In3 90 0.5 2.24 2.24", "91 In3Ga 91 0.5 1.28 1.28", "92 In2Ga2 92 1.3 1.72 1.66", "93 In4 93 0.9 1.63 1.48", "94 In4 86 2.6 0.81 3.25", "95 In2Ga 95 1.1 1.64 1.44", "96 In4 145 1.7 0.88 2.16", "97 In2Ga2 97 0.6 1.71 1.57", "98 In3 107 2.8 0.68 1.46", "99 In2Ga 99 1.0 1.26 1.11", "100 In3Ga 100 1.0 1.31 1.31", "101 In3Ga 145 2.2 0.69 1.10", "102 In4 102 1.0 1.19 1.19", "103 In3Ga 151 2.6 0.45 none", "104 In3Ga 104 1.0 1.80 1.80", "105 In3 105 0.6 1.25 0.76", "106 InGa2 89 1.7 1.63 2.59", "107 In3Ga 107 0.8 0.67 0.32", "108 InGa2 108 0.6 1.11 0.84", "109 In2Ga 109 0.9 2.49 2.06", "110 In3Ga 110 0.9 1.04 0.85", "111 In3Ga 111 0.6 1.00 0.29", "112 In4 112 0.6 1.60 1.41", "113 In3Ga 113 1.1 1.93 1.93", "114 In3 114 1.0 2.29 2.29", "115 InGa2 115 1.0 1.26 1.26", "116 In4 107 3.8 0.67 3.16", "117 In4 117 1.4 1.62 1.62", "118 In2Ga 118 0.8 0.86 0.61", "119 In3Ga 119 0.4 2.01 2.01", "120 In3Ga 120 1.5 1.03 1.03", "121 In4 121 0.5 3.20 3.20", "122 In3Ga 122 0.8 2.63 2.63", "123 In2Ga 123 0.7 2.34 2.32", "124 In3Ga 124 1.1 1.07 0.97", "125 In4 125 0.5 1.80 1.80", "126 In2Ga 126 0.8 2.07 2.07", "127 In3 127 1.4 2.12 1.78", "128 In4 128 0.7 1.86 1.17", "129 In2Ga 136 1.6 0.84 0.81", "130 In2Ga 130 0.5 1.69 1.08", "131 In3Ga 131 1.3 2.13 2.12", "132 In3Ga 132 1.0 2.48 2.48", "133 In2Ga 133 0.6 1.84 1.84", "134 In3Ga 134 0.8 1.89 1.88", "135 In3 135 1.0 1.76 1.55", "136 In2Ga 136 0.6 0.85 0.66", "137 In3 137 0.6 2.66 2.50", "138 In4 138 0.7 0.57 0.58", "139 Ga3 118 2.4 0.86 none", "140 In4 140 0.6 2.36 2.36", "141 In3Ga 141 1.1 2.04 2.04", "142 In4 142 0.8 1.84 1.84", "143 In2Ga 143 0.9 1.81 1.81", "144 InGa2 144 1.2 1.82 1.82", "145 In4 145 0.7 0.69 0.49", "146 In4 146 1.1 1.33 0.67", "147 In3Ga 147 1.1 2.23 1.79", "148 In2Ga 148 0.6 1.87 1.87", "149 In4 149 0.6 1.95 1.95", "150 In4 150 0.9 2.27 2.27", "151 In2Ga 151 0.7 0.45 0.00", "152 InGa2 152 0.5 1.12 0.56", "153 In2Ga 153 0.8 1.71 1.71", "154 In3Ga 154 0.9 2.26 2.18", "155 In4 145 2.3 0.88 2.75", "156 In2Ga 156 0.9 1.06 1.05", "157 In2Ga 157 1.1 2.44 2.44", "158 In3Ga 179 2.5 1.68 none", "159 In3Ga 159 0.6 3.17 2.03", "160 In4 160 0.6 2.01 2.00", "161 InGa2 161 1.1 2.53 2.53", "162 In2Ga 136 2.1 0.86 none", "163 In3 164 2.4 1.63 2.14", "164 InGa2 164 1.2 0.57 0.21", "165 In3Ga 165 1.0 1.07 0.92", "166 In3 166 1.0 1.12 1.02", "167 In4 167 0.9 2.69 2.69", "168 In3Ga 168 0.9 0.39 0.24", "169 In3 169 1.0 1.76 1.19", "170 In3 170 1.1 1.38 1.38", "171 In3 171 0.7 1.21 1.17", "172 In3 172 1.2 1.38 1.38", "173 In3Ga 165 1.8 1.07 none", "174 In2Ga2 174 1.0 2.73 2.66", "175 In2Ga 175 0.9 1.41 1.23", "176 In2Ga 176 0.8 1.64 1.64", "177 In4 145 2.5 0.69 none", "178 In2Ga 178 0.6 2.63 1.48", "179 In4 179 1.0 1.25 1.25"], "after_a_plain_relaxation": {"mean_eV": 1.58, "standard_deviation_eV": 0.65, "mean_by_metals_eV": {"InGa2": "1.43 at 8 sites", "In3Ga": "1.55 at 26 sites", "In4": "1.60 at 26 sites", "In2Ga": "1.63 at 23 sites", "In3": "1.63 at 17 sites", "In2Ga2": "1.87 at 5 sites"}}}, "O_whose_plain_relaxation_failed_or_spanned_the_cell": {"InGa2": 1}, "cell's_gap_eV": {"r²SCAN": 1.29, "HSE06": 2.25, "DD-PBE0": 2.99, "HISS": 3.19, "HSE06, relaxed": 2.3}, "lowest_at_charge_+2": [{"site": "O 151 (In2Ga)", "its_metals_in_the_perfect_film_(and_how_many_O_each_has)": "Ga at 1.93 Å (5 O), In at 2.08 Å (6 O), In at 2.14 Å (5 O)", "film's_change": {"furthest_move": "In by 1.07 Å", "move_over_0.5_Å": "5 In and 7 O", "bonds_broken": "6 In–O and 1 Ga–O", "bonds_made": "7 In–O"}, "atoms_within_3.5_Å_xyz": "In 0.40 0.35 1.88; O -1.61 -0.51 1.01; O 1.83 -0.96 0.73; Ga 1.85 -0.97 -1.15; O 1.06 2.10 0.70; O 0.44 -0.88 -2.43; O -1.40 2.17 -1.07; In -2.76 0.99 0.09; In -1.08 0.65 -2.65; O 2.64 0.75 -1.31; O 0.93 -2.90 -0.79; O -2.87 -0.30 -1.69; In 1.03 -2.88 1.35; O 0.21 -1.30 3.16", "formation_energy_eV": {"r²SCAN": 1.08, "HSE06": 1.35, "DD-PBE0": 2.02, "HISS": 2.57, "HSE06, relaxed": 1.4}}, {"site": "O 164 (InGa2)", "its_metals_in_the_perfect_film_(and_how_many_O_each_has)": "Ga at 1.84 Å (4 O), Ga at 1.92 Å (5 O), In at 2.29 Å (6 O)", "film's_change": {"furthest_move": "Ga by 1.17 Å", "move_over_0.5_Å": "2 Ga, 5 In and 11 O", "bonds_broken": "10 In–O and 1 Ga–O", "bonds_made": "7 In–O and 2 Ga–O"}, "atoms_within_3.5_Å_xyz": "Ga -1.31 -1.82 0.38; O -1.70 1.17 -1.26; O 0.28 -2.38 -0.79; O 1.26 1.58 -1.80; In 0.94 1.39 2.15; O -2.51 -0.53 1.10; O -0.42 -1.90 2.08; O -1.08 1.79 2.02; O 2.19 -0.21 1.94; Ga -0.45 1.44 -2.56; O -2.34 -1.71 -1.25; In -1.89 2.72 0.12; In -1.65 -0.24 3.03; O 1.91 2.77 0.90", "formation_energy_eV": {"r²SCAN": 1.29, "HSE06": 1.31, "DD-PBE0": 1.96, "HISS": 2.13, "HSE06, relaxed": 1.42}}, {"site": "O 164 (InGa2)", "its_metals_in_the_perfect_film_(and_how_many_O_each_has)": "Ga at 1.84 Å (4 O), Ga at 1.92 Å (5 O), In at 2.29 Å (6 O)", "film's_change": {"furthest_move": "Ga by 1.11 Å", "move_over_0.5_Å": "3 Ga, 5 In and 9 O", "bonds_broken": "9 In–O and 3 Ga–O", "bonds_made": "6 In–O and 2 Ga–O"}, "atoms_within_3.5_Å_xyz": "Ga -1.33 -1.80 0.37; O -1.67 1.12 -1.18; O 0.28 -2.39 -0.80; In 0.90 1.40 2.13; O 1.24 1.58 -1.81; O -0.42 -1.85 2.04; O -2.58 -0.55 1.12; O 2.15 -0.19 1.89; O -1.12 1.82 2.01; Ga -0.49 1.42 -2.53; O -2.35 -1.70 -1.26; In -1.93 2.75 0.11; In -1.68 -0.22 3.03; O 1.89 2.78 0.89", "formation_energy_eV": {"r²SCAN": 1.29, "HSE06": 1.24, "DD-PBE0": 1.88, "HISS": 1.96, "HSE06, relaxed": 1.33}}], "lowest_at_charge_0,_from_228_starts": [{"site": "O 83 (In2Ga)", "trapped_electrons": {"of_the_highest_filled_level": "In with 3 O has 25% (and gains 0.72 e), In with 3 O has 12% (and gains 0.39 e)", "closest_of_those_metals": "In–In at 2.78 Å, against 3.61 in the perfect film"}, "film's_change": {"furthest_move": "Ga by 0.67 Å", "move_over_0.5_Å": "1 Ga and 1 In", "bonds_broken": "2 In–O", "bonds_made": "1 In–O and 1 Ga–O"}, "atoms_within_3.5_Å_xyz": "In 0.80 -0.93 0.95; In -1.66 -0.41 -0.24; O 1.60 0.74 -1.58; O 1.25 1.87 1.06; Ga 1.06 2.25 -0.69; O 2.81 -0.46 0.55; O 0.53 -0.53 2.96; O 0.83 -2.97 0.23; O -0.51 2.72 -1.56; O 0.09 -1.47 -2.94; O -2.08 -2.53 -0.31; O -2.66 -0.42 -2.09", "formation_energy_eV": {"r²SCAN": 2.27, "HSE06": 2.12, "DD-PBE0": 2.14, "HISS": 2.56, "HSE06, relaxed": 2.1}}, {"site": "O 136 (In2Ga)", "trapped_electrons": {"of_the_highest_filled_level": "In with 3 O has 24% (and gains 0.70 e), In with 5 O has 11% (and gains 0.31 e)", "closest_of_those_metals": "In–In at 2.90 Å, against 3.50 in the perfect film"}, "film's_change": {"furthest_move": "O by 1.60 Å", "move_over_0.5_Å": "4 O and 2 In", "bonds_broken": "4 In–O and 1 Ga–O", "bonds_made": "3 In–O"}, "atoms_within_3.5_Å_xyz": "O -1.54 0.21 -0.75; In -1.41 -1.58 0.27; In -0.17 0.99 -2.06; O 0.93 1.15 1.87; O 0.24 -1.75 1.63; Ga 1.61 -0.57 1.72; O 1.78 0.26 -1.78; O 0.17 -2.26 -1.36; Ga 1.84 -1.53 -1.31; O 0.05 2.74 -0.72; O 2.69 -1.24 0.36; O -2.09 2.05 1.50; In 1.65 2.85 0.94; O -3.09 -0.80 1.34", "formation_energy_eV": {"r²SCAN": 2.46, "HSE06": 2.19, "DD-PBE0": 2.21, "HISS": 2.54, "HSE06, relaxed": 2.21}}], "level_(+2/0)_from_the_conduction_edge_eV": {"r²SCAN": 0.59, "HSE06": 0.44, "DD-PBE0": 0.13, "HISS": 0.29, "HSE06, relaxed": 0.39}, "methods_agree_on_its_sign": true, "notes": ["The defect was undone at 51 minima of charge +2, and gains of up to 0.78 eV were added back at 29 of all 501.", "In the search's r²SCAN a refused minimum lay 0.45 eV (35% of the long-range barrier) under the lowest site, in a film that had relaxed for good, with the gain that was then known added back. It wasn't kept, as its own or a neighbouring minimum's test found a still lower film, though it may not have taken all that gain.", "In the search's r²SCAN a refused minimum lay 0.32 eV (24% of the long-range barrier) under the lowest site, in a film that had relaxed for good, with the gain that was then known added back. It wasn't kept, as its own or a neighbouring minimum's test found a still lower film, though it may not have taken all that gain."], "run_times": ["rough r²SCAN relaxations of a search, in our DFT code, 92 runs (179 atoms): 250 to 921 s each on 8 vCPUs (AMD EPYC, Intel Xeon).", "relaxations with a learned potential, and not DFT, 2 runs (179 atoms): 126 s each on one shared H100.", "rough r²SCAN relaxations of a search, in our DFT code, 39 runs (179 to 180 atoms): 8 to 66 s each on one H200.", "anneals by molecular dynamics, and relaxations with a learned potential, and not DFT, 2 runs (179 atoms): 393 to 397 s each on one shared H100.", "r²SCAN single points at the search's sites, with the search for lower states, in our DFT code, 7 runs (179 atoms): 64 to 117 s each on one H200.", "r²SCAN single points at the search's sites, with the search for lower states, in our DFT code (179 atoms): 17 s on one H100.", "r²SCAN relaxation and single point, in our DFT code, 7 runs (179 to 180 atoms): 12 to 28 s each on one H200.", "single points in HSE06, DD-PBE0, HISS, with the search for lower states, in our DFT code, 19 runs (179 to 180 atoms): 37 to 60 s each on one H200.", "HSE06 relaxation and single point, in our DFT code, 7 runs (179 to 180 atoms): 24 to 32 s each on one H200.", "single points in r²SCAN, HSE06, DD-PBE0, HISS, with the search for lower states, in our DFT code (180 atoms): 150 s on one H200.", "single points in HSE06, with the search for lower states, in our DFT code (180 atoms): 41 s on one H200.", "the whole cell's rough r²SCAN force constants, by finite differences, in our DFT code, 16 runs (179 atoms): 132 to 192 s each on one H200.", "r²SCAN saddle search and single point, in our DFT code, 12 runs (179 atoms): 13 to 21 s each on one H200.", "HSE06 saddle search and single point, in our DFT code, 11 runs (179 atoms): 34 to 66 s each on one H200.", "the molecule O₂ in each method, in our DFT code (2 atoms): 43 s on one H200.", "r²SCAN saddle search and single point, in our DFT code, 6 runs (179 atoms): 285 to 446 s each on 8 vCPUs (Intel Xeon).", "single points in HSE06, DD-PBE0, HISS, with the search for lower states, in our DFT code, 6 runs (179 atoms): 39 to 75 s each on one H100.", "HSE06 saddle search and single point, in our DFT code, 6 runs (179 atoms): 31 to 37 s each on one H100.", "the whole cell's rough r²SCAN force constants, by finite differences, in our DFT code, 6 runs (179 atoms): 152 to 234 s each on one H100."]}